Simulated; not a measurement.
{"step": "cyclo[C(CH3)(NCH3)N(CH3)SiH]* → cyclo[C(CH3)(NCH3)N(CH3)Si]* + H*", "face": "NiSi(010)", "about": "Part of a network of reactions for the thermal atomic layer deposition of NiSi on itself. The slab was cut from the crystal at rev-vdW-DF2's lattice (a = 5.156, b = 3.364, c = 5.600 Å), and is 6.7 Å thick, with its lowest 40% of atoms held and Ni and Si outermost. In rev-vdW-DF2 its surface energy is 16% above that of the lowest face that was tried, (111), at chemical potentials midway between those of the film's equilibria with its two neighbouring solids. In rev-vdW-DF2's tests of this slab with Cl, CO and an adatom, a finer k-mesh than the energies' moved an energy of adsorption by up to 0.01 eV (0.9%), a wider cell (where the site was the same) by 0.05 eV (3.9%), and more held layers by 0.03 eV (2.3%), where the percentages are of those energies' mean size. Large adsorbates in the wide cell also shift the top atoms sideways, by up to 0.5 Å, which those tests don't cover. ", "method": "Plane-wave PAW DFT in our DFT code. rev-vdW-DF2 made the structures and vibrations, from starts that learned potentials proposed, and r²SCAN+rVV10, optB88-vdW and RPBE are single points on those structures. optB88-vdW is close kin to rev-vdW-DF2, so their agreement shows little, and RPBE has no dispersion, so it binds large fragments too weakly. A star marks what is adsorbed. Each fragment is alone in its cell on a clean face, where a film that grows is crowded and rough. Energies are electronic, with no zero-point energy unless they say so. The slab is Ni40Si40, with its lowest 32 atoms held, in a cell of 1.16 nm² by 25 Å, with a dipole correction. Its k-mesh is 2×2 shifted for structures and 3×3 shifted for energies, which are extrapolated from a Gaussian smearing of 0.2 eV. Each energy had a search for lower electronic states. rev-vdW-DF2's also tested for a magnet, and the other methods have spin only where it found one. Wavenumbers are with the slab held still, so by the reduced mass the stretch of a bond to one of its atoms is too low, by up to about half where that atom is much the lighter. Reactants and products are each at their lowest found, and apart, from runs that aren't among those timed here. Atoms count as bonded within 1.22 times the sum of their covalent radii plus 0.1 Å, and hollows of different stacking aren't told apart.", "search": "The learned potential PET-MAD began 18 scans and 40 guesses with the bonds half made, and refined the lowest, which it also tried at 24 other places. Another learned potential climbed from 32 copies of the lowest tops. DFT tried 4 of the lowest paths, and a lower one may exist. Moves between sites and conformers are taken to be faster than the step. One calculator jumped between all these structures, which is the likely cause of any warning on its trajectory's energy.", "known_errors": ["Against 15 barriers of small molecules on Ru, Rh, Ir and NiAl, derived from measurements (three are those of functionals that match molecular beams, one of them RPBE), the mean absolute error was 0.41 eV (46% of the mean size) in rev-vdW-DF2, 0.50 (55%) in r²SCAN+rVV10, 0.35 (39%) in optB88-vdW and 0.16 (18%) in RPBE. On average rev-vdW-DF2 put the 7 from the gas 0.56 eV (77%) too low, the 5 splittings on the surface 0.29 eV (31%) too low and the 3 recombinations 0.28 eV (22%) too high. In rev-vdW-DF2, 29 differences between them of over 0.2 eV (0.87 on average) were 58% off, and 86% had the right sign. So rev-vdW-DF2 missed our pass mark (0.2 eV and 25%, with differences under 50% off and 85% right in sign). RPBE met it. Trends between faces are barely tested. No measured case had a halogen, a precursor or a large ligand, or was on Mo or a silicide.", "A random 162 steps were searched again on PET-MAD alone, about three times as hard and from another seed. In rev-vdW-DF2 its top was over 0.1 eV lower (about 14% of a typical barrier) in 24, and that much higher in 11. Only 10 of the lower ones were converged saddles that lead to the products, and those were at most 0.5 eV lower.", "As a test of the program alone, VASP made r²SCAN+rVV10 single points on the same structures for 1099 steps of smaller fragments without spin. Its barriers differed from our DFT code's by a mean 0.004 eV (0.6% of their mean size), and by at most 0.03."], "outcome": "On the lowest proposed path DFT couldn't converge this step's saddle, so the barrier is only an estimate, which may be too high or too low. The top is no stationary point: DFT relaxed it with its reacting coordinates held where PET-MAD's path was highest, and with springs on any other bond within the adsorbate that was about to part. Its distances from the slab were held too, as a first relaxation slid away from that point or was otherwise unsound. ", "reaction_energy_eV": {"rev-vdW-DF2": -0.17, "r²SCAN+rVV10": -0.24, "RPBE": -0.23, "signs": "agree"}, "in_rev-vdW-DF2": {"apart": {"cyclo[C(CH3)(NCH3)N(CH3)SiH]*": "N to 1 Si (×2); Si to 2 Ni", "cyclo[C(CH3)(NCH3)N(CH3)Si]*": "N to 1 Si; C to 1 Si; Si to 2 Ni and 3 Si", "H*": "H to 1 Si"}, "at_the_top": {"bonds_to_the_slab_Å": {"N5–Si(s)": [1.79], "Si11–Ni(s)": [2.2, 2.54], "Si11–Si(s)": [2.93], "N13–Si(s)": [1.84]}, "own_bonds_Å": {"C1–N5": 1.45, "N5–C6": 1.42, "C6–C7": 1.51, "C6–Si11": 1.93, "Si11–H12": 1.64, "C6–N13": 1.62, "Si11–N13": 1.9, "N13–C14": 1.49}, "bader_charge_e": -0.99, "bader_charges_e": {"C1": 0.34, "N5": -1.4, "C6": 0.05, "C7": 0.04, "Si11": 1.67, "N13": -1.5, "C14": 0.28}, "work_function_eV": {"clean": 5.01, "with_it": 4.02}, "d_band_centre_of_the_bonded_atoms_when_clean_eV": -1.77, "largest_move_of_a_slab_atom_Å": 0.2, "structure_Å": "C1 0.00 0.00 2.38; H2 -1.05 0.17 2.02; H3 -0.02 0.05 3.48; H4 0.28 -1.03 2.11; N5 0.95 0.94 1.83; C6 1.10 2.21 2.45; C7 0.92 2.24 3.95; H8 1.54 1.44 4.38; H9 -0.13 2.09 4.27; H10 1.27 3.19 4.37; Si11 2.21 3.53 1.60; H12 2.60 4.45 2.90; N13 0.31 3.41 1.70; C14 -0.47 4.33 2.57; H15 -1.38 3.82 2.93; H16 0.13 4.68 3.42; H17 -0.77 5.22 1.99; Si(s) 1.58 0.83 0.15; Si(s) 1.51 5.89 0.01; Ni(s) 3.10 2.48 -0.12; Ni(s) 3.61 4.91 0.00; Si(s) -0.49 3.31 0.04"}}, "run_times": ["a search for a fragment's poses with the learned potential PET-MAD (97 atoms): 1,063 s on 16 vCPUs (Intel Xeon).", "a search for a step's saddles with the learned potential PET-MAD (97 atoms): 1,767 s on 16 vCPUs (AMD EPYC).", "rev-vdW-DF2 search for a saddle and its ends in our DFT code, with the learned potential PET-MAD choosing the steps, 3 runs (97 atoms): 411 to 5,039 s each on 16 vCPUs (AMD EPYC).", "rev-vdW-DF2 relaxation of a slab in our DFT code (80 atoms): 40 s on 16 vCPUs (Intel Xeon).", "rev-vdW-DF2 single point on a slab in our DFT code, with a search for lower electronic states, 3 runs (80 to 97 atoms): 38 to 545 s each on 16 vCPUs (AMD EPYC, Intel Xeon).", "r²SCAN+rVV10 single point on a slab in our DFT code, with a search for lower electronic states, 2 runs (80 to 97 atoms): 173 to 477 s each on 16 vCPUs (AMD EPYC, Intel Xeon).", "optB88-vdW single point on a slab in our DFT code, with a search for lower electronic states, 2 runs (80 to 97 atoms): 35 to 55 s each on 16 vCPUs (AMD EPYC).", "RPBE single point on a slab in our DFT code, with a search for lower electronic states, 2 runs (80 to 97 atoms): 28 to 83 s each on 16 vCPUs (AMD EPYC, Intel Xeon).", "searches for saddles and their ends with a learned potential, and not DFT (97 atoms): 32 s on one shared H100.", "rev-vdW-DF2 relaxation of a held top in our DFT code, with the learned potential PET-MAD choosing the steps (97 atoms): 651 s on 16 vCPUs (AMD EPYC).", "rev-vdW-DF2 force constants of an adsorbate by finite differences in our DFT code, 3 runs (97 atoms): 469 to 592 s each on 16 vCPUs (AMD EPYC)."]}